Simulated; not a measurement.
{"step": "Al(CH3CH(CH2)CH3)2* → Al(CH3CH(CH2)CH3)* + CH3CH(CH2)CH3*", "abbreviations": {"CH3CH(CH2)CH3": "isobutyl, C4H9"}, "face": "CoAl(110)", "about": "Part of a network of reactions for the thermal atomic layer deposition of CoAl on itself. The slab was cut from the crystal at rev-vdW-DF2's lattice (a = 2.839 Å), and is 6.2 Å thick, with its lowest 50% of atoms held and Al and Co outermost. It's the face that NiAl and RhAl have lowest in rev-vdW-DF2, and its surface energy is 5% above that of CoAl's own lowest, (210), at the middle of the film's range of chemical potentials. In rev-vdW-DF2's tests of this slab with Cl, CO and an adatom, a finer k-mesh than the energies' moved an energy of adsorption by up to 0.02 eV (0.8%), a wider cell (where the site was the same) by 0.006 eV (0.3%), and more held layers by 0.04 eV (1.9%), where the percentages are of those energies' mean size. The clean slab has no moment in rev-vdW-DF2, but r²SCAN+rVV10 has a magnetic state that is 41 meV an atom lower, which isn't used.", "method": "Plane-wave PAW DFT in our DFT code. rev-vdW-DF2 made the structures and vibrations, from starts that learned potentials proposed, and r²SCAN+rVV10, optB88-vdW and RPBE are single points on those structures. optB88-vdW is close kin to rev-vdW-DF2, so their agreement shows little, and RPBE has no dispersion, so it binds large fragments too weakly. A star marks what is adsorbed. Each fragment is alone in its cell on a clean face, where a film that grows is crowded and rough. Energies are electronic, with no zero-point energy unless they say so. The slab is Al32Co32, with its lowest 32 atoms held, in a cell of 0.91 nm² by 25 Å, with a dipole correction. Its k-mesh is 2×2 shifted for structures and 3×3 shifted for energies, which are extrapolated from a Gaussian smearing of 0.2 eV. Each energy had a search for lower electronic states. rev-vdW-DF2's also tested for a magnet, and the other methods have spin only where it found one. Wavenumbers are with the slab held still, so by the reduced mass the stretch of a bond to one of its atoms is too low, by up to about half where that atom is much the lighter. Reactants and products are each at their lowest found, and apart, from runs that aren't among those timed here. Atoms count as bonded within 1.22 times the sum of their covalent radii plus 0.1 Å, and hollows of different stacking aren't told apart.", "search": "The learned potential PET-MAD began 18 scans and 40 guesses with the bonds half made, and refined the lowest, which it also tried at 24 other places. Another learned potential climbed from 32 copies of the lowest tops. DFT tried 4 of the lowest paths, and a lower one may exist. Moves between sites and conformers are taken to be faster than the step. One calculator jumped between all these structures, which is the likely cause of any warning on its trajectory's energy.", "known_errors": ["Against 15 barriers of small molecules on Ru, Rh, Ir and NiAl, derived from measurements (three are those of functionals that match molecular beams, one of them RPBE), the mean absolute error was 0.41 eV (46% of the mean size) in rev-vdW-DF2, 0.50 (55%) in r²SCAN+rVV10, 0.35 (39%) in optB88-vdW and 0.16 (18%) in RPBE. On average rev-vdW-DF2 put the 7 from the gas 0.56 eV (77%) too low, the 5 splittings on the surface 0.29 eV (31%) too low and the 3 recombinations 0.28 eV (22%) too high. In rev-vdW-DF2, 29 differences between them of over 0.2 eV (0.87 on average) were 58% off, and 86% had the right sign. So rev-vdW-DF2 missed our pass mark (0.2 eV and 25%, with differences under 50% off and 85% right in sign). RPBE met it. Trends between faces are barely tested. No measured case had a halogen, a precursor or a large ligand, or was on Mo or a silicide.", "In all 26 whole reactions that were checked against tabulated enthalpies (of metal halides, carbonyls and RuO₄), all four methods put the way from the gaseous precursor to the film too far uphill, by a mean 1.6 to 1.9 eV a molecule (47% to 57% of the mean size). Their spread doesn't show this error, and how it's shared among the steps is unknown.", "A random 162 steps were searched again on PET-MAD alone, about three times as hard and from another seed. In rev-vdW-DF2 its top was over 0.1 eV lower (about 14% of a typical barrier) in 24, and that much higher in 11. Only 10 of the lower ones were converged saddles that lead to the products, and those were at most 0.5 eV lower.", "As a test of the program alone, VASP made r²SCAN+rVV10 single points on the same structures for 1099 steps of smaller fragments without spin. Its barriers differed from our DFT code's by a mean 0.004 eV (0.6% of their mean size), and by at most 0.03."], "outcome": "The top is a saddle that was converged on DFT's forces, with a negative curvature along its mode. DFT relaxations from its two sides gave the structures before and after it. Those could stop at 0.05 eV/Å, so either may be a shelf and no true minimum.", "top_above_the_reactants_eV": {"rev-vdW-DF2": 0.22, "r²SCAN+rVV10": 0.24, "optB88-vdW": 0.32, "RPBE": 0.02, "range": "0.30 eV, 150% of their mean size (0.10 eV without RPBE)"}, "reaction_energy_eV": {"rev-vdW-DF2": -0.32, "r²SCAN+rVV10": -0.43, "optB88-vdW": -0.13, "RPBE": -0.63, "range": "0.50 eV, 132% of their mean size (0.30 eV without RPBE)", "signs": "agree"}, "rates": {"about": "By transition-state theory, at kT/h over the highest in free energy of the top and the two sides, with no tunnelling, diffusion or count of equivalent paths. Where two fragments meet, a constant is per site, and is to be multiplied by both coverages. The adsorbate's atoms vibrate harmonically on a rigid slab, with imaginary modes and those under 50 cm⁻¹ raised to that, which understates the entropy of what is loosely bound.", "°C": [200, 300, 400], "forward": {"rev-vdW-DF2_zero_point_change_to_the_top_eV": 0.03, "rev-vdW-DF2_prefactor_over_the_top_at_300_°C_per_s": "6.3e+12", "log10_rate_constant_per_s": {"rev-vdW-DF2": [10.0, 10.6, 10.9], "r²SCAN+rVV10": [9.8, 10.4, 10.8], "optB88-vdW": [9.0, 9.7, 10.2], "RPBE": [12.2, 12.4, 12.4], "range": [3.2, 2.7, 2.2], "range_without_RPBE": [1.0, 0.9, 0.7]}}, "backward": {"rev-vdW-DF2_zero_point_change_to_the_top_eV": 0.02, "rev-vdW-DF2_prefactor_over_the_top_at_300_°C_per_s": "1.4e+12", "log10_rate_constant_per_s": {"rev-vdW-DF2": [6.2, 7.3, 8.0], "r²SCAN+rVV10": [4.8, 6.1, 7.0], "optB88-vdW": [7.1, 8.0, 8.6], "RPBE": [5.1, 6.3, 7.2], "range": [2.3, 1.9, 1.6], "range_without_RPBE": [2.3, 1.9, 1.6]}}}, "in_rev-vdW-DF2": {"apart": {"Al(CH3CH(CH2)CH3)2*": "Al to 1 Co", "Al(CH3CH(CH2)CH3)*": "Al to 2 Al and 2 Co", "CH3CH(CH2)CH3*": "C to 1 Al and 2 Co"}, "along_the_path": {"before": {"eV_against_the_top_on_the_structures_mesh": -0.05, "parting_Al1–C2_Å": 2.17, "bonded": "Al to 2 Al and 2 Co; C to 1 Co"}, "top": {"eV_against_the_top_on_the_structures_mesh": 0.0, "parting_Al1–C2_Å": 2.47, "bonded": "Al to 2 Al and 2 Co; C to 1 Co"}, "after": {"eV_against_the_top_on_the_structures_mesh": -0.3, "parting_Al1–C2_Å": 3.28, "bonded": "Al to 2 Al and 2 Co; C to 1 Al and 2 Co; H to 1 Co"}}, "at_the_top": {"bonds_to_the_slab_Å": {"Al1–Co(s)": [2.33, 2.39], "Al1–Al(s)": [2.73, 2.89], "C2–Co(s)": [2.15]}, "own_bonds_Å": {"Al1–C2": 2.47, "C2–C5": 1.55, "C5–C7": 1.53, "C5–C11": 1.53, "Al1–C15": 1.98, "C15–C18": 1.54, "C18–C20": 1.53, "C18–C24": 1.53}, "bader_charge_e": 0.53, "bader_charges_e": {"Al1": 1.72, "C2": -0.41, "C5": 0.07, "C7": 0.02, "C11": -0.0, "C15": -0.67, "C18": 0.08, "C20": 0.03, "C24": 0.02}, "work_function_eV": {"clean": 5.0, "with_it": 4.24}, "d_band_centre_of_the_bonded_atoms_when_clean_eV": -0.72, "largest_move_of_a_slab_atom_Å": 0.28, "wavenumbers_cm-1": "71i 18 42 48 64 74 82 101 136 158 170 199 221 233 236 246 269 280 348 358 375 392 421 501 561 609 655 790 805 880 894 901 932 936 938 988 990 1043 1050 1127 1140 1151 1154 1175 1183 1261 1293 1301 1326 1341 1342 1349 1360 1364 1379 1414 1427 1433 1436 1441 1446 1446 1450 2600 2762 2838 2846 2860 2877 2917 2922 2924 2953 2968 2975 2983 2987 2990 2993 2997 3010", "structure_Å": "Al1 0.00 0.00 1.81; C2 -1.14 -2.17 2.06; H3 -2.03 -2.83 1.82; H4 -1.63 -1.47 2.77; C5 -0.18 -3.09 2.86; H6 0.25 -3.84 2.17; C7 -0.97 -3.88 3.91; H8 -0.31 -4.56 4.47; H9 -1.76 -4.49 3.43; H10 -1.46 -3.20 4.63; C11 1.01 -2.38 3.51; H12 1.72 -3.12 3.91; H13 1.59 -1.78 2.78; H14 0.70 -1.73 4.33; C15 -0.44 0.86 3.54; H16 -0.22 0.22 4.42; H17 -1.54 0.95 3.51; C18 0.19 2.24 3.74; H19 0.07 2.82 2.80; C20 -0.52 3.04 4.84; H21 -0.08 4.04 4.95; H22 -0.43 2.52 5.81; H23 -1.59 3.15 4.61; C24 1.69 2.13 4.02; H25 2.16 3.12 4.13; H26 1.87 1.57 4.95; H27 2.22 1.61 3.20; Al(s) -1.66 0.98 -0.11; Al(s) 1.72 -1.38 -0.06; Co(s) 0.84 0.93 -0.16; Co(s) -0.80 -1.43 0.07"}}, "run_times": ["a search for a fragment's poses with the learned potential PET-MAD (91 atoms): 883 s on 16 vCPUs (AMD EPYC).", "a search for a step's saddles with the learned potential PET-MAD (91 atoms): 1,788 s on 16 vCPUs (AMD EPYC).", "rev-vdW-DF2 search for a saddle and its ends in our DFT code, with the learned potential PET-MAD choosing the steps, 2 runs (91 atoms): 389 to 636 s each on 16 vCPUs (AMD EPYC).", "rev-vdW-DF2 relaxation of a slab in our DFT code (64 atoms): 17 s on 16 vCPUs (AMD EPYC).", "rev-vdW-DF2 single point on a slab in our DFT code, with a search for lower electronic states, 3 runs (64 to 91 atoms): 11 to 358 s each on 16 vCPUs (AMD EPYC).", "r²SCAN+rVV10 single point on a slab in our DFT code, with a search for lower electronic states, 2 runs (64 to 91 atoms): 66 to 103 s each on 16 vCPUs (AMD EPYC).", "optB88-vdW single point on a slab in our DFT code, with a search for lower electronic states, 2 runs (64 to 91 atoms): 23 to 93 s each on 16 vCPUs (AMD EPYC, Intel Xeon).", "RPBE single point on a slab in our DFT code, with a search for lower electronic states, 2 runs (64 to 91 atoms): 18 to 33 s each on 16 vCPUs (AMD EPYC).", "searches for saddles and their ends with a learned potential, and not DFT (91 atoms): 24 s on one shared H100.", "rev-vdW-DF2 force constants of an adsorbate by finite differences in our DFT code, 5 runs (91 atoms): 372 to 487 s each on 16 vCPUs (AMD EPYC)."]}